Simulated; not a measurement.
{"formula": "Bi2WO6", "space_group": "Pca2_1", "property": "relaxed structure and ground state", "method": {"name": "r²SCAN+D4", "program": "dft", "in_general": "The crystal is relaxed with density functional theory in a plane-wave PAW code, using r²SCAN+D4, with spin. That is r²SCAN, a meta-GGA functional, with the D4 correction for dispersion forces. DFT starts from a learned potential's guess (PET-MAD or PET-OMat) where that lies near the starting structure, and from the starting structure too where the guess goes far. A few collinear magnetic orders are tried wherever a moment survives, and the relaxation keeps the starting symmetry unless such an order lowers it. All this is at 0 K, for perfectly ordered crystals, without zero-point energy, spin–orbit coupling or a Hubbard U. D4 adds an attraction between pairs of atoms, whose strength goes by their elements, their numbers of neighbours and their estimated charges, and a term for triples. For many elements the pairs' strength can change abruptly with the number of neighbours, which put steps of up to 40 meV per atom in the energies of their measured crystals as we scaled the cells. Such steps turned up with Be, Na, Mg, K, Ca, Cr, Mn, Fe, Co, Ni, Rb, Sr, Tc, Ru, Pd, In, Sn, Cs, Ba, Eu, Re, Os, Tl and Pb, though seldom with some of them. Smaller ones, of up to about 7 meV per atom, also turned up with some of the other elements, most often Mo and W.", "caveats": ["Spin–orbit coupling, which is left out, may narrow this gap. In our tests on 266 insulators with bismuth, pooled over methods from PBE and r²SCAN to hybrids and G₀W₀, it took 0.45 eV off the gap in the median, and up to 1.7."]}, "structure": {"cell": {"a": 5.447, "b": 16.458, "c": 5.454}, "sites": [["Bi", "4a", 0.0198, 0.0772, 0], ["Bi", "4a", 0.0221, 0.5773, 0.4915], ["W", "4a", -0.0056, 0.7503, 0.0201], ["O", "4a", 0.0615, 0.1408, 0.5991], ["O", "4a", 0.0694, 0.6417, 0.085], ["O", "4a", 0.2044, 0.7675, 0.7727], ["O", "4a", 0.2161, 0.2669, 0.85], ["O", "4a", 0.239, 0.9996, 0.2826], ["O", "4a", 0.2382, 0.4999, 0.7722]], "relaxed_in": "r²SCAN+D4", "starting_structure": "a measured one from the Crystallography Open Database", "before_relaxation": {"space_group": "Pca2_1", "cell": {"a": 5.434, "b": 16.432, "c": 5.456}, "sites": [["Bi", "4a", 0.0141, 0.0747, 0], ["Bi", "4a", 0.0261, 0.5803, 0.488], ["W", "4a", 0.0016, 0.7512, 0.015], ["O", "4a", 0.045, 0.1388, 0.595], ["O", "4a", 0.071, 0.6435, 0.078], ["O", "4a", 0.205, 0.7651, 0.771], ["O", "4a", 0.212, 0.265, 0.848], ["O", "4a", 0.238, 0.999, 0.282], ["O", "4a", 0.241, 0.5032, 0.773]]}}, "values": {"volume_Å3_per_atom": 13.58, "density_g_per_cm3": 9.48, "formation_energy_eV_per_atom": -1.893, "band_gap_eV": 2.53, "least_direct_gap_eV": 2.53, "magnetic_order": "none"}, "measured": ["Measured at 296 K: a = 5.434 Å, b = 16.432 Å and c = 5.456 Å (Okudera et al., Acta Crystallographica B, 2018; COD 2108252). The relaxed volume is 0.4% larger. In the measured cell, the relaxed fractional coordinates put every atom within 0.10 Å of its measured place."], "notes_on_the_results": {"notes": ["Relaxed Bi₂WO₆: space group Pca2_1, 36 atoms in the primitive cell, 13.58 Å³ per atom, 9.48 g/cm³", "Neighbours: Bi1 has 6 O at 2.18 to 2.57 Å. Bi2 has 7 O (6 at 2.18 to 2.52 and 1 at 2.98 Å) [2 more O at 3.42 to 3.43 Å]. W has 6 O (4 at 1.79 to 1.87 and 2 at 2.15 to 2.16 Å) [WO₆ octahedron, uneven bonds, angles 80 to 100°]. O1 and O2 have 1 W at 1.87 Å and 2 Bi at 2.43 to 2.57 Å. O3 has 2 W at 1.79 and 2.16 Å (161° apart). O4 has 2 W at 1.80 and 2.15 Å (149° apart) and 1 Bi at 2.98 Å. O5 and O6 have 4 Bi at 2.18 to 2.52 Å. The shortest Bi–Bi distance is 3.69 Å, W–W 3.81 Å and Bi–W 3.84 Å.", "DFT ends in this structure both from the starting structure and from a learned potential's guess.", "Formation energy: −1.893 eV per atom, from rhombohedral Bi (space group R-3m), bcc W (space group Im-3m) and O₂ molecules.", "Magnetism: no moments survive from a start with parallel spins.", "Band gap (r²SCAN+D4): 2.53 eV, direct, at a point near k = (0.07, 0, 0). Spin–orbit coupling, which is left out, may narrow this gap. In our tests on 266 insulators with bismuth, pooled over methods from PBE and r²SCAN to hybrids and G₀W₀, it took 0.45 eV off the gap in the median, and up to 1.7. Here k is in the reciprocal axes of the conventional cell."]}, "run_times": {"this_calculation": ["The learned potential PET-MAD, first guess at the structure, which DFT may not use (36 atoms): 10 s on 4 vCPUs (AMD EPYC).", "r²SCAN+D4 single point, 2 runs (36 atoms, 18 k-points, spin-polarised): 1.9 min each on 4 vCPUs (AMD EPYC).", "r²SCAN+D4 single point (36 atoms, 100 k-points): 39 s on 16 vCPUs (AMD EPYC).", "r²SCAN+D4 relaxation, 2 runs (36 atoms): 25 s (12 k-points, 7 steps) and 35 s (18 k-points, 9 steps) on 16 vCPUs (AMD EPYC).", "r²SCAN+D4 single point with band energies (36 atoms, 18 k-points, bands at 47 k-points): 28 s on 16 vCPUs (AMD EPYC).", "r²SCAN+D4 single point with band energies, 2 runs (36 atoms, 18 k-points): 28 s (bands at 4 k-points) and 38 s (bands at 7 k-points) on 4 vCPUs (AMD EPYC).", "Together these used 54 vCPU-minutes."]}}